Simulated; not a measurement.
{"formula": "Rb2NiSnF6", "space_group": "Fm-3m", "property": "magnetic ground state among collinear orders", "method": {"name": "r²SCAN+U (U = 2.4 eV on Ni)", "program": "dft", "known_error": "On oxides and halides with a U in our tests, it told rightly whether a magnet has a net moment or is an antiferromagnet in 158 of 184, missed measured ordered moments by 0.3 μB on average, and gave an order to 10 of 11 that really have none. Its competing phases and elements may have used any of our builds. Put on one zero, their energies agreed within 0.13 meV per atom in nine of ten, but about one magnetic run in fifty ended in another state."}, "notes": ["The moments are spins alone, and a site's is that within a sphere whose radius is about 0.4 of its atom's shortest bond.", "The values with spin–orbit coupling rest on a further run, with no atom moved and the spins started along c. All the others leave it out.", "In our tests on five chlorides and bromides, the gap in r²SCAN with a U was up to 1.5 eV too narrow. We have tested no fluoride, whose gap may be several eV too narrow."], "caution": "Some of these results are doubtful; see the notes after them.", "structure": {"cell": {"a": 8.728}, "sites": [["Rb", "8c", 0.25, 0.25, 0.25], ["Ni", "4a", 0, 0, 0], ["Sn", "4b", 0.5, 0.5, 0.5], ["F", "24e", 0.2311, 0, 0]], "relaxed_in": "r²SCAN+U (U = 2.4 eV on Ni)", "starting_structure": "a calculated one from the Alexandria database"}, "values": {"magnetic_order": "antiferromagnetic", "kind_of_order_is_decided_in_this_method": true, "net_moment_μB_per_formula_unit": 0.0, "site_moments_μB": {"Ni": [1.73, -1.73]}, "with_spin_orbit": {"sizes_of_spin_moments_μB": {"Ni": 1.73}}, "without_it_on_the_same_k_points": {"sizes_of_spin_moments_μB": {"Ni": 1.73}}, "list_of_orders": [{"order": "the ground state's order (spins opposed in half of the Ni–Ni pairs at 6.17 Å)", "energy_meV_per_magnetic_atom": -5.9}, {"order": "spins opposed in 2/3 of the Ni–Ni pairs at 6.17 Å", "energy_meV_per_magnetic_atom": -2.0}, {"order": "parallel spins", "energy_meV_per_magnetic_atom": 0}, {"order": "no moments", "energy_meV_per_magnetic_atom": 2648}]}, "ground_state": {"method": "r²SCAN+U", "program": "dft", "energy_above_hull_meV_per_atom": 105}, "notes_on_the_results": {"notes": ["By their coarse meshes of k-points, the list's energies can be several meV off.", "The lowest calculated mixture of competing phases rests on the fitted energy of Ni, with which that metal's compounds are usually off by 0.1 eV for each of its atoms, and seldom by over 0.3. Alloys and other metal-rich compounds of Ni are left out in r²SCAN+U, and one of them might lower the mixture.", "Spins are opposed in half of the Ni–Ni pairs at 6.17 Å and in all at 8.73 Å. The spins form alternating (111) layers, 5.0 Å apart. With its spins parallel, the net moment is 2.00 μB per formula unit, which counts the spin outside the spheres too.", "This is the lowest state found from four collinear starts. The list's distances and energies, per Ni, are from rougher runs with fewer k-points, on the structure relaxed from parallel spins. With the full k-points, and relaxed only where that promised a gain, this state lies 6.0 meV per Ni below parallel spins. Relaxing this order promised next to no gain, so its structure is the one to which the parallel start relaxed. In the list, the state at +2648 is a metal."]}}